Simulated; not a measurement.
{"formula": "Sr2Ag3ZnAl4", "space_group": "P-4m2", "property": "relaxed structure and formation energy", "method": {"name": "r²SCAN", "program": "dft", "known_error": "On alloys and other crystals with few anions or none in our tests, it missed measured formation enthalpies by 0.05 eV per atom and volumes by 1.5% on average. Its competing phases and elements may have used any of our builds. Put on one zero, their energies agreed within 0.13 meV per atom in nine of ten, but about one magnetic run in fifty ended in another state."}, "notes": ["A learned potential took the relaxation's first steps, and DFT finished it. No distortion of lower symmetry was looked for, except any that an order of spins or orbitals brings, so the crystal may be unstable against one.", "The hull is built from a list of measured and predicted phases of these elements, in the same method. Most of those were relaxed by a learned potential and then loosely by DFT, which in a few left the potential's cell as it was.", "In our tests the cohesive energies of 22 transition metals missed by 0.4 eV per atom on average, and a compound carries its elements' errors in proportion.", "The states at the Fermi level are averaged over about 0.1 eV.", "A label such as Ag1 counts that element's sites, in the structure's order.", "The formation energy is relative to fcc Sr (ferromagnetic in r²SCAN, unlike the real metal; the moments lower that metal by about 8 meV per Sr atom), fcc Ag, hcp Zn and fcc Al.", "Our list of phases has no other structure of this formula, so none was compared."], "values": {"formation_energy_eV_per_atom": -0.257, "energy_above_hull_meV_per_atom": 50, "cohesive_energy_eV_per_atom": 3.06, "band_gap_eV": 0.0, "states_at_fermi_level_per_eV_per_atom": 0.43, "unenhanced_sommerfeld_coefficient_mJ_per_K2_per_mol_of_atoms": 1.01, "density_g_per_cm3": 5.14, "volume_Å3_per_atom": 21.7, "magnetic_order": "none", "dimensions_of_bonding": 3, "is_polar": false, "nearest_neighbours_Å": {"Ag–Al": 2.62, "Zn–Al": 2.62, "Sr–Ag": 3.42}, "neighbours": {"Sr": "6 Ag (4 at 3.42 and 2 at 3.49 Å), 8 Al (4 at 3.42 and 4 at 3.55 Å) and 2 Zn at 3.49 Å", "Ag1": "4 Al at 2.62 Å, 4 Zn at 3.16 Å and 4 Sr at 3.49 Å [distorted cuboctahedron]", "Ag2": "5 Al (1 at 2.64 and 4 at 2.66 Å) and 4 Sr at 3.42 Å", "Zn": "4 Al at 2.62 Å, 4 Ag at 3.16 Å and 4 Sr at 3.49 Å [distorted cuboctahedron]", "Al1 and Al2": "4 Ag at 2.66 Å, 4 Al at 3.16 Å and 4 Sr at 3.55 Å [distorted cuboctahedron]", "Al3": "3 Ag (2 at 2.62 and 1 at 2.64 Å), 2 Zn at 2.62 Å and 4 Sr at 3.42 Å"}, "lowest_mixture_of_other_formulas": [{"formula": "SrAg2Al3", "space_group": "P6/mmm", "share_of_atoms": 0.6, "formation_energy_eV_per_atom": -0.302, "structure_is_from": "Alexandria"}, {"formula": "SrZn2Al2", "space_group": "I4/mmm", "share_of_atoms": 0.25, "formation_energy_eV_per_atom": -0.329, "structure_is_by_analogy": true}, {"formula": "SrAg2", "space_group": "Imma", "share_of_atoms": 0.15, "formation_energy_eV_per_atom": -0.287, "structure_is_from": "the Materials Project"}], "energy_above_that_mixture_meV_per_atom": 50}, "structure": {"cell": {"a": 4.466, "c": 10.878}, "sites": [["Sr", "2g", 0, 0.5, 0.2466], ["Ag", "1a", 0, 0, 0], ["Ag", "2g", 0, 0.5, 0.6322], ["Zn", "1b", 0.5, 0.5, 0], ["Al", "1c", 0.5, 0.5, 0.5], ["Al", "1d", 0, 0, 0.5], ["Al", "2g", 0, 0.5, 0.8748]], "relaxed_in": "r²SCAN", "before_relaxation": {"source": "a calculated one from the Alexandria database", "space_group": "P-4m2", "cell": {"a": 4.453, "c": 11.119}, "sites": [["Sr", "2g", 0, 0.5, 0.2476], ["Ag", "1a", 0, 0, 0], ["Ag", "2g", 0, 0.5, 0.6332], ["Zn", "1b", 0.5, 0.5, 0], ["Al", "1c", 0.5, 0.5, 0.5], ["Al", "1d", 0, 0, 0.5], ["Al", "2g", 0, 0.5, 0.8719]]}}, "notes_on_the_results": {"notes": ["No lower state came from starting with parallel spins."]}, "run_times": {"relaxation_and_ground_state": ["The learned potential PET-MAD, first guess at the structure, which DFT may not use (10 atoms): 9 s on 4 vCPUs (AMD EPYC).", "r²SCAN single point, 5 runs (10 atoms): from 11 s (144 k-points, light settings) to 22 s (384 k-points) on 4 vCPUs (AMD EPYC), summing to 79 s.", "r²SCAN relaxation, 2 runs (10 atoms, 6 steps): 12 s (196 k-points) and 19 s (384 k-points) on 16 vCPUs (AMD EPYC).", "r²SCAN single point with band energies (10 atoms, 196 k-points, bands at 121 k-points): 11 s on 16 vCPUs (AMD EPYC).", "Together these used 17 vCPU-minutes."]}}